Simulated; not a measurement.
{"series": "Films of melt-quenched TiN between two crystals of C54 TiSi2(001)", "what_changes": "the film's thickness", "about": "These values are gathered from the members' own records, and the series may have further members that aren't given here. A pair of members is compared in the methods that have both. The methods disagree on it if two put it in opposite orders, each by more than any stated margin, and it's otherwise too close to tell if one is within that margin. Signs are counted likewise. A percentage is null where the mean size is within the margin. Agreement between methods doesn't show that they're right.", "quantities": [{"quantity": "the specific resistance at 300 K, in fΩ m²", "methods_and_checks": ["Landauer transmission at zero bias between perfect leads, by plane-wave DFT, with every method on one structure. The value is 1/G − (1/G₁ + 1/G₂)/2, where G₁ and G₂ are the ballistic conductances of the two leads alone. Each quenched film is another random sample. In our first ten, a film's three samples spanned a median 19% in resistance, and 5% (but up to 42%) in rigid work. So a difference of that size between members may be chance, however well the methods agree on it. This method missed its lab check. On sharp joins of 27 pairs of elemental metals, the main method differed from the resistances measured in cold, mostly sputtered multilayers by a factor of 1.8 on average, with 16 too high, and several off by over threefold. A magnet counted by a quarter of the sum of its two spins' resistances. Without the 4 pairs that mix most in those samples the mean factor was 1.6. Where two pairs' measurements differ by over 75%, it ordered them rightly 83% of the time. Through a layer of h-BN it was many orders of magnitude under the one measurement, whose transferred sheet may not have been in clean contact. We found no usable measurement for a conducting liner, a residue or a compound's join."], "members": [{"member": "about 5 Å of melt-quenched TiN", "note": "The film is disordered, apart from any layering: in its most ordered slice of 16 heavy atoms, the strongest Bragg peak off the normal has 0.80 of a lattice's amplitude, against 0.65 for random places. Of its 18 N atoms, the lower lead bonds to 6 and the upper to 5. So its formula is only what was put in, and its own metal has less N to itself than in bulk TiN. Other samples, in r²SCAN: 3.51 (0.23 J/m² higher) and 3.81 (0.33 J/m² higher).", "r²SCAN": 4.21, "PBEsol": 4.02, "LAK": 4.25}, {"member": "about 10 Å of melt-quenched TiN", "note": "The film is disordered, apart from any layering: in its most ordered slice of 16 heavy atoms, the strongest Bragg peak off the normal has 0.80 of a lattice's amplitude, against 0.70 for random places. Of its 36 N atoms, the lower lead bonds to 5 and the upper to 6. Other samples, in r²SCAN: 5.22 (0.12 J/m² higher) and 5.48 (0.45 J/m² higher).", "r²SCAN": 5.85, "PBEsol": 5.73, "LAK": 5.86}], "agreement": {"margin": 0.02, "all methods": {"on_each_member's_sign": {"agree": 2, "disagree": 0}, "on_each_pair's_order": {"agree": 1, "disagree": 0}}, "PBEsol against r²SCAN": {"on_each_member's_sign": {"agree": 2, "disagree": 0}, "on_each_pair's_order": {"agree": 1, "disagree": 0}, "mean_difference": -0.155, "mean_absolute_difference_as_percent_of_the_mean_size": 3.1, "mean_absolute_difference_in_changes_between_members_as_percent_of_their_mean_size": 4.3}, "LAK against r²SCAN": {"on_each_member's_sign": {"agree": 2, "disagree": 0}, "on_each_pair's_order": {"agree": 1, "disagree": 0}, "mean_difference": 0.025, "mean_absolute_difference_as_percent_of_the_mean_size": 0.5, "mean_absolute_difference_in_changes_between_members_as_percent_of_their_mean_size": 1.8}}}, {"quantity": "the least rigid work of separation that was found, in J/m²", "methods_and_checks": ["Plane-wave DFT, at 0 K, with the other methods as single points. Each quenched film is another random sample. In our first ten, a film's three samples spanned a median 19% in resistance, and 5% (but up to 42%) in rigid work. So a difference of that size between members may be chance, however well the methods agree on it. The stack is parted at the weakest rigid cut that was found, which may run through the film, along one of its faces or just inside a lead. The rigid work of separation leaves each half's atoms as they were. Works of adhesion missed our lab check, on 12 similar pairs, nearly all with Cu. Clean cells at 0 K differed from the measurements, most of which were made hot, by 99% of their size on average (10 too high)."], "members": [{"member": "about 5 Å of melt-quenched TiN", "note": "The film is disordered, apart from any layering: in its most ordered slice of 16 heavy atoms, the strongest Bragg peak off the normal has 0.80 of a lattice's amplitude, against 0.65 for random places. Of its 18 N atoms, the lower lead bonds to 6 and the upper to 5. So its formula is only what was put in, and its own metal has less N to itself than in bulk TiN. The cut leaves the film whole, and tears 8 Si + 4 Ti from the lower lead. Other samples, in r²SCAN: 3.07 and 3.50.", "r²SCAN": 3.71, "PBEsol": 3.96, "RPBE": 3.2}, {"member": "about 10 Å of melt-quenched TiN", "note": "The film is disordered, apart from any layering: in its most ordered slice of 16 heavy atoms, the strongest Bragg peak off the normal has 0.80 of a lattice's amplitude, against 0.70 for random places. Of its 36 N atoms, the lower lead bonds to 5 and the upper to 6. The cut parts the whole film cleanly from the lower lead. Other samples, in r²SCAN: 3.40 and 3.46.", "r²SCAN": 3.38, "PBEsol": 3.62, "RPBE": 2.78}], "agreement": {"margin": 0.05, "all methods": {"on_each_member's_sign": {"agree": 2, "disagree": 0}, "on_each_pair's_order": {"agree": 1, "disagree": 0}}, "PBEsol against r²SCAN": {"on_each_member's_sign": {"agree": 2, "disagree": 0}, "on_each_pair's_order": {"agree": 1, "disagree": 0}, "mean_difference": 0.245, "mean_absolute_difference_as_percent_of_the_mean_size": 6.9, "mean_absolute_difference_in_changes_between_members_as_percent_of_their_mean_size": 3.0}, "RPBE against r²SCAN": {"on_each_member's_sign": {"agree": 2, "disagree": 0}, "on_each_pair's_order": {"agree": 1, "disagree": 0}, "mean_difference": -0.555, "mean_absolute_difference_as_percent_of_the_mean_size": 15.7, "mean_absolute_difference_in_changes_between_members_as_percent_of_their_mean_size": 27.3}}}]}